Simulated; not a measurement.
{"formula": "Zr5Si4", "space_group": "P4_12_12", "property": "shifts of the vibrations at Γ with pressure", "method": {"name": "harmonic modes at Γ, from force constants by perturbation theory in r²SCAN, in cells with 2% less and more volume, with the shape and atoms relaxed", "program": "The DFT code, with our own scripts for the modes and their slopes", "known_error": "In our only test on a metal, Sb, the slope was nearly twice the measured one, while in 14 insulators without moments, half of 62 measured slopes, all under 10 cm⁻¹ per GPa, were met within 0.4."}, "notes": ["A Grüneisen parameter is −d ln ν/d ln V, and a slope is that times the frequency over the bulk modulus, both at zero pressure and 0 K.", "In our tests, two codes' Grüneisen parameters differed by up to 0.15 for lines above 170 cm⁻¹, and mostly by up to 0.4 for those from 90 to 150, and none under 90 was compared. For a line near 90 cm⁻¹ that pressure softens fast, they were −5.9 and −4.4.", "In our tests on 20 non-magnetic metals in r²SCAN, 1.5 times the k-points along each axis changed the highest line's Grüneisen parameter by 3% or less in 18, and by 10 and 14% in the other two.", "The k-points can move a metal's low modes far: in our tests a denser mesh raised one by half in one metal, and made a large imaginary one real in another."], "caution": "Some of these results are doubtful; see the notes after them.", "values": {"highest_mode_slope_cm-1_per_GPa": 4.6, "highest_mode_gruneisen_parameter": 1.61, "least_gruneisen_parameter_of_modes_from_50_cm-1": 1.14, "modes": [{"frequency_cm-1": 85, "symmetry": "B1", "allowed_in": "Raman", "gruneisen_parameter": 1.3, "slope_cm-1_per_GPa": 0.8, "kinetic_energy_and_motion": "Zr 85%, Si 15%"}, {"frequency_cm-1": 89, "symmetry": "A2", "allowed_in": "infrared", "gruneisen_parameter": 1.2, "slope_cm-1_per_GPa": 0.8, "kinetic_energy_and_motion": "Zr 84%, Si 16%"}, {"frequency_cm-1": 91, "symmetry": "B2", "allowed_in": "Raman", "gruneisen_parameter": 1.4, "slope_cm-1_per_GPa": 0.9, "kinetic_energy_and_motion": "Zr 82%, Si 18%"}, {"frequency_cm-1": 97, "symmetry": "A1", "allowed_in": "Raman", "gruneisen_parameter": 2.3, "slope_cm-1_per_GPa": 1.6, "kinetic_energy_and_motion": "Zr 84%, Si 16%"}, {"frequency_cm-1": 120, "symmetry": "E", "allowed_in": "Raman and infrared", "gruneisen_parameter": 2.6, "slope_cm-1_per_GPa": 2.2, "kinetic_energy_and_motion": "Zr 91%"}, {"frequency_cm-1": 125, "symmetry": "A1", "allowed_in": "Raman", "gruneisen_parameter": 1.5, "slope_cm-1_per_GPa": 1.3, "kinetic_energy_and_motion": "Zr 89%"}, {"frequency_cm-1": 129, "symmetry": "B1", "allowed_in": "Raman", "gruneisen_parameter": 2.5, "slope_cm-1_per_GPa": 2.3, "kinetic_energy_and_motion": "Zr 91%"}, {"frequency_cm-1": 129, "symmetry": "B2", "allowed_in": "Raman", "gruneisen_parameter": 2.3, "slope_cm-1_per_GPa": 2.1, "kinetic_energy_and_motion": "Zr 98%"}, {"frequency_cm-1": 130, "symmetry": "E", "allowed_in": "Raman and infrared", "gruneisen_parameter": 2.2, "slope_cm-1_per_GPa": 2.0, "kinetic_energy_and_motion": "Zr 93%"}, {"frequency_cm-1": 135, "symmetry": "A2", "allowed_in": "infrared", "gruneisen_parameter": 2.1, "slope_cm-1_per_GPa": 2.0, "kinetic_energy_and_motion": "Zr 96%"}, {"frequency_cm-1": 137, "symmetry": "E", "allowed_in": "Raman and infrared", "gruneisen_parameter": 2.0, "slope_cm-1_per_GPa": 1.9, "kinetic_energy_and_motion": "Zr 94%"}, {"frequency_cm-1": 139, "symmetry": "A1", "allowed_in": "Raman", "gruneisen_parameter": 1.9, "slope_cm-1_per_GPa": 1.9, "kinetic_energy_and_motion": "Zr 90%"}, {"frequency_cm-1": 141, "symmetry": "E", "allowed_in": "Raman and infrared", "gruneisen_parameter": 1.4, "slope_cm-1_per_GPa": 1.4, "kinetic_energy_and_motion": "Zr 88%"}, {"frequency_cm-1": 142, "symmetry": "B2", "allowed_in": "Raman", "gruneisen_parameter": 1.5, "slope_cm-1_per_GPa": 1.5, "kinetic_energy_and_motion": "Zr 88%"}, {"frequency_cm-1": 146, "symmetry": "E", "allowed_in": "Raman and infrared", "gruneisen_parameter": 1.5, "slope_cm-1_per_GPa": 1.6, "kinetic_energy_and_motion": "Zr 92%"}, {"frequency_cm-1": 147, "symmetry": "A2", "allowed_in": "infrared", "gruneisen_parameter": 1.7, "slope_cm-1_per_GPa": 1.8, "kinetic_energy_and_motion": "Zr 91%"}, {"frequency_cm-1": 148, "symmetry": "B1", "allowed_in": "Raman", "gruneisen_parameter": 1.7, "slope_cm-1_per_GPa": 1.8, "kinetic_energy_and_motion": "Zr 94%"}, {"frequency_cm-1": 152, "symmetry": "E", "allowed_in": "Raman and infrared", "gruneisen_parameter": 1.6, "slope_cm-1_per_GPa": 1.7, "kinetic_energy_and_motion": "Zr 88%"}, {"frequency_cm-1": 152, "symmetry": "B1", "allowed_in": "Raman", "gruneisen_parameter": 1.3, "slope_cm-1_per_GPa": 1.4, "kinetic_energy_and_motion": "Zr 81%, Si 19%"}, {"frequency_cm-1": 156, "symmetry": "A1", "allowed_in": "Raman", "gruneisen_parameter": 1.7, "slope_cm-1_per_GPa": 1.9, "kinetic_energy_and_motion": "Zr 94%"}, {"frequency_cm-1": 161, "symmetry": "E", "allowed_in": "Raman and infrared", "gruneisen_parameter": 1.4, "slope_cm-1_per_GPa": 1.6, "kinetic_energy_and_motion": "Zr 91%"}, {"frequency_cm-1": 163, "symmetry": "E", "allowed_in": "Raman and infrared", "gruneisen_parameter": 1.2, "slope_cm-1_per_GPa": 1.4, "kinetic_energy_and_motion": "Zr 83%, Si 17%"}, {"frequency_cm-1": 165, "symmetry": "B1", "allowed_in": "Raman", "gruneisen_parameter": 1.2, "slope_cm-1_per_GPa": 1.4, "kinetic_energy_and_motion": "Zr 90%"}, {"frequency_cm-1": 165, "symmetry": "B2", "allowed_in": "Raman", "gruneisen_parameter": 1.7, "slope_cm-1_per_GPa": 2.0, "kinetic_energy_and_motion": "Zr 94%"}, {"frequency_cm-1": 172, "symmetry": "B2", "allowed_in": "Raman", "gruneisen_parameter": 1.22, "slope_cm-1_per_GPa": 1.5, "kinetic_energy_and_motion": "Zr 78%, Si 22%"}, {"frequency_cm-1": 172, "symmetry": "A1", "allowed_in": "Raman", "gruneisen_parameter": 1.52, "slope_cm-1_per_GPa": 1.9, "kinetic_energy_and_motion": "Zr 93%"}, {"frequency_cm-1": 176, "symmetry": "E", "allowed_in": "Raman and infrared", "gruneisen_parameter": 1.39, "slope_cm-1_per_GPa": 1.8, "kinetic_energy_and_motion": "Zr 90%"}, {"frequency_cm-1": 182, "symmetry": "A1", "allowed_in": "Raman", "gruneisen_parameter": 1.32, "slope_cm-1_per_GPa": 1.7, "kinetic_energy_and_motion": "Zr 83%, Si 17%"}, {"frequency_cm-1": 183, "symmetry": "A2", "allowed_in": "infrared", "gruneisen_parameter": 1.53, "slope_cm-1_per_GPa": 2.0, "kinetic_energy_and_motion": "Zr 90%"}, {"frequency_cm-1": 185, "symmetry": "B1", "allowed_in": "Raman", "gruneisen_parameter": 1.32, "slope_cm-1_per_GPa": 1.8, "kinetic_energy_and_motion": "Zr 93%"}, {"frequency_cm-1": 188, "symmetry": "E", "allowed_in": "Raman and infrared", "gruneisen_parameter": 1.23, "slope_cm-1_per_GPa": 1.6, "kinetic_energy_and_motion": "Zr 88%"}, {"frequency_cm-1": 188, "symmetry": "A2", "allowed_in": "infrared", "gruneisen_parameter": 1.25, "slope_cm-1_per_GPa": 1.7, "kinetic_energy_and_motion": "Zr 95%"}, {"frequency_cm-1": 190, "symmetry": "B2", "allowed_in": "Raman", "gruneisen_parameter": 1.33, "slope_cm-1_per_GPa": 1.8, "kinetic_energy_and_motion": "Zr 93%"}, {"frequency_cm-1": 194, "symmetry": "E", "allowed_in": "Raman and infrared", "gruneisen_parameter": 1.34, "slope_cm-1_per_GPa": 1.9, "kinetic_energy_and_motion": "Zr 81%, Si 19%"}, {"frequency_cm-1": 199, "symmetry": "E", "allowed_in": "Raman and infrared", "gruneisen_parameter": 1.14, "slope_cm-1_per_GPa": 1.6, "kinetic_energy_and_motion": "Zr 89%"}, {"frequency_cm-1": 201, "symmetry": "A2", "allowed_in": "infrared", "gruneisen_parameter": 1.3, "slope_cm-1_per_GPa": 1.9, "kinetic_energy_and_motion": "Zr 87%"}, {"frequency_cm-1": 202, "symmetry": "E", "allowed_in": "Raman and infrared", "gruneisen_parameter": 1.37, "slope_cm-1_per_GPa": 2.0, "kinetic_energy_and_motion": "Zr 82%, Si 18%"}, {"frequency_cm-1": 204, "symmetry": "B1", "allowed_in": "Raman", "gruneisen_parameter": 1.21, "slope_cm-1_per_GPa": 1.8, "kinetic_energy_and_motion": "Zr 92%"}, {"frequency_cm-1": 212, "symmetry": "A1", "allowed_in": "Raman", "gruneisen_parameter": 1.31, "slope_cm-1_per_GPa": 2.0, "kinetic_energy_and_motion": "Zr 90%"}, {"frequency_cm-1": 215, "symmetry": "A2", "allowed_in": "infrared", "gruneisen_parameter": 1.21, "slope_cm-1_per_GPa": 1.9, "kinetic_energy_and_motion": "Zr 68%, Si 32%"}, {"frequency_cm-1": 219, "symmetry": "E", "allowed_in": "Raman and infrared", "gruneisen_parameter": 1.31, "slope_cm-1_per_GPa": 2.0, "kinetic_energy_and_motion": "Zr 82%, Si 18%"}, {"frequency_cm-1": 223, "symmetry": "B1", "allowed_in": "Raman", "gruneisen_parameter": 1.33, "slope_cm-1_per_GPa": 2.1, "kinetic_energy_and_motion": "Zr 74%, Si 26%"}, {"frequency_cm-1": 226, "symmetry": "B2", "allowed_in": "Raman", "gruneisen_parameter": 1.36, "slope_cm-1_per_GPa": 2.2, "kinetic_energy_and_motion": "Zr 84%, Si 16%"}, {"frequency_cm-1": 243, "symmetry": "E", "allowed_in": "Raman and infrared", "gruneisen_parameter": 1.59, "slope_cm-1_per_GPa": 2.8, "kinetic_energy_and_motion": "Si 65%, Zr 35%; stretches Zr–Si"}, {"frequency_cm-1": 246, "symmetry": "A1", "allowed_in": "Raman", "gruneisen_parameter": 1.57, "slope_cm-1_per_GPa": 2.8, "kinetic_energy_and_motion": "Si 80%, Zr 20%; stretches Zr–Si"}, {"frequency_cm-1": 248, "symmetry": "B1", "allowed_in": "Raman", "gruneisen_parameter": 1.53, "slope_cm-1_per_GPa": 2.7, "kinetic_energy_and_motion": "Si 66%, Zr 34%; stretches Zr–Si"}, {"frequency_cm-1": 251, "symmetry": "B2", "allowed_in": "Raman", "gruneisen_parameter": 1.67, "slope_cm-1_per_GPa": 3.0, "kinetic_energy_and_motion": "Si 70%, Zr 30%; stretches Zr–Si"}, {"frequency_cm-1": 251, "symmetry": "E", "allowed_in": "Raman and infrared", "gruneisen_parameter": 1.67, "slope_cm-1_per_GPa": 3.0, "kinetic_energy_and_motion": "Si 71%, Zr 29%; stretches Zr–Si"}, {"frequency_cm-1": 255, "symmetry": "A2", "allowed_in": "infrared", "gruneisen_parameter": 1.54, "slope_cm-1_per_GPa": 2.8, "kinetic_energy_and_motion": "Si 58%, Zr 42%; stretches Zr–Si"}, {"frequency_cm-1": 265, "symmetry": "B1", "allowed_in": "Raman", "gruneisen_parameter": 1.51, "slope_cm-1_per_GPa": 2.9, "kinetic_energy_and_motion": "Si 82%, Zr 18%; stretches Zr–Si"}, {"frequency_cm-1": 268, "symmetry": "B2", "allowed_in": "Raman", "gruneisen_parameter": 1.47, "slope_cm-1_per_GPa": 2.8, "kinetic_energy_and_motion": "Si 79%, Zr 21%; stretches Zr–Si"}, {"frequency_cm-1": 269, "symmetry": "A1", "allowed_in": "Raman", "gruneisen_parameter": 1.55, "slope_cm-1_per_GPa": 3.0, "kinetic_energy_and_motion": "Si 78%, Zr 22%; stretches Zr–Si"}, {"frequency_cm-1": 271, "symmetry": "E", "allowed_in": "Raman and infrared", "gruneisen_parameter": 1.42, "slope_cm-1_per_GPa": 2.8, "kinetic_energy_and_motion": "Si 77%, Zr 23%; stretches Zr–Si"}, {"frequency_cm-1": 280, "symmetry": "E", "allowed_in": "Raman and infrared", "gruneisen_parameter": 1.45, "slope_cm-1_per_GPa": 2.9, "kinetic_energy_and_motion": "Si 80%, Zr 20%; stretches Zr–Si"}, {"frequency_cm-1": 294, "symmetry": "A2", "allowed_in": "infrared", "gruneisen_parameter": 1.33, "slope_cm-1_per_GPa": 2.8, "kinetic_energy_and_motion": "Si 78%, Zr 22%; stretches Zr–Si"}, {"frequency_cm-1": 298, "symmetry": "E", "allowed_in": "Raman and infrared", "gruneisen_parameter": 1.51, "slope_cm-1_per_GPa": 3.2, "kinetic_energy_and_motion": "Si 92%; stretches Zr–Si"}, {"frequency_cm-1": 301, "symmetry": "A1", "allowed_in": "Raman", "gruneisen_parameter": 1.54, "slope_cm-1_per_GPa": 3.3, "kinetic_energy_and_motion": "Si 90%; stretches Zr–Si"}, {"frequency_cm-1": 305, "symmetry": "B1", "allowed_in": "Raman", "gruneisen_parameter": 1.51, "slope_cm-1_per_GPa": 3.3, "kinetic_energy_and_motion": "Si 88%; stretches Zr–Si"}, {"frequency_cm-1": 305, "symmetry": "A2", "allowed_in": "infrared", "gruneisen_parameter": 1.57, "slope_cm-1_per_GPa": 3.4, "kinetic_energy_and_motion": "Si 85%, Zr 15%; stretches Zr–Si"}, {"frequency_cm-1": 307, "symmetry": "E", "allowed_in": "Raman and infrared", "gruneisen_parameter": 1.57, "slope_cm-1_per_GPa": 3.5, "kinetic_energy_and_motion": "Si 86%; stretches Zr–Si"}, {"frequency_cm-1": 311, "symmetry": "B2", "allowed_in": "Raman", "gruneisen_parameter": 1.45, "slope_cm-1_per_GPa": 3.2, "kinetic_energy_and_motion": "Si 89%; stretches Zr–Si"}, {"frequency_cm-1": 341, "symmetry": "A1", "allowed_in": "Raman", "gruneisen_parameter": 1.54, "slope_cm-1_per_GPa": 3.8, "kinetic_energy_and_motion": "Si 96%; stretches Zr–Si"}, {"frequency_cm-1": 348, "symmetry": "A2", "allowed_in": "infrared", "gruneisen_parameter": 1.53, "slope_cm-1_per_GPa": 3.8, "kinetic_energy_and_motion": "Si 90%; stretches Zr–Si"}, {"frequency_cm-1": 348, "symmetry": "E", "allowed_in": "Raman and infrared", "gruneisen_parameter": 1.49, "slope_cm-1_per_GPa": 3.7, "kinetic_energy_and_motion": "Si 93%; stretches Zr–Si"}, {"frequency_cm-1": 352, "symmetry": "B2", "allowed_in": "Raman", "gruneisen_parameter": 1.48, "slope_cm-1_per_GPa": 3.7, "kinetic_energy_and_motion": "Si 94%; stretches Zr–Si"}, {"frequency_cm-1": 352, "symmetry": "E", "allowed_in": "Raman and infrared", "gruneisen_parameter": 1.53, "slope_cm-1_per_GPa": 3.9, "kinetic_energy_and_motion": "Si 90%; stretches Zr–Si"}, {"frequency_cm-1": 357, "symmetry": "B1", "allowed_in": "Raman", "gruneisen_parameter": 1.55, "slope_cm-1_per_GPa": 4.0, "kinetic_energy_and_motion": "Si 85%; stretches Zr–Si"}, {"frequency_cm-1": 368, "symmetry": "E", "allowed_in": "Raman and infrared", "gruneisen_parameter": 1.46, "slope_cm-1_per_GPa": 3.9, "kinetic_energy_and_motion": "Si 88%; stretches Zr–Si"}, {"frequency_cm-1": 370, "symmetry": "B1", "allowed_in": "Raman", "gruneisen_parameter": 1.45, "slope_cm-1_per_GPa": 3.8, "kinetic_energy_and_motion": "Si 91%; stretches Zr–Si"}, {"frequency_cm-1": 373, "symmetry": "A1", "allowed_in": "Raman", "gruneisen_parameter": 1.42, "slope_cm-1_per_GPa": 3.8, "kinetic_energy_and_motion": "Si 88%; stretches Zr–Si"}, {"frequency_cm-1": 374, "symmetry": "A2", "allowed_in": "infrared", "gruneisen_parameter": 1.45, "slope_cm-1_per_GPa": 3.9, "kinetic_energy_and_motion": "Si 84%, Zr 16%; stretches Zr–Si"}, {"frequency_cm-1": 377, "symmetry": "B2", "allowed_in": "Raman", "gruneisen_parameter": 1.26, "slope_cm-1_per_GPa": 3.4, "kinetic_energy_and_motion": "Si 94%; stretches Zr–Si"}, {"frequency_cm-1": 381, "symmetry": "E", "allowed_in": "Raman and infrared", "gruneisen_parameter": 1.37, "slope_cm-1_per_GPa": 3.7, "kinetic_energy_and_motion": "Si 87%; stretches Zr–Si"}, {"frequency_cm-1": 390, "symmetry": "B1", "allowed_in": "Raman", "gruneisen_parameter": 1.64, "slope_cm-1_per_GPa": 4.6, "kinetic_energy_and_motion": "Si 90%; stretches Zr–Si"}, {"frequency_cm-1": 392, "symmetry": "E", "allowed_in": "Raman and infrared", "gruneisen_parameter": 1.58, "slope_cm-1_per_GPa": 4.4, "kinetic_energy_and_motion": "Si 93%; stretches Zr–Si"}, {"frequency_cm-1": 393, "symmetry": "A2", "allowed_in": "infrared", "gruneisen_parameter": 1.54, "slope_cm-1_per_GPa": 4.3, "kinetic_energy_and_motion": "Si 96%; stretches Zr–Si"}, {"frequency_cm-1": 399, "symmetry": "E", "allowed_in": "Raman and infrared", "gruneisen_parameter": 1.63, "slope_cm-1_per_GPa": 4.7, "kinetic_energy_and_motion": "Si 89%; stretches Zr–Si"}, {"frequency_cm-1": 401, "symmetry": "A1", "allowed_in": "Raman", "gruneisen_parameter": 1.63, "slope_cm-1_per_GPa": 4.7, "kinetic_energy_and_motion": "Si 88%; stretches Zr–Si"}, {"frequency_cm-1": 401, "symmetry": "B2", "allowed_in": "Raman", "gruneisen_parameter": 1.61, "slope_cm-1_per_GPa": 4.6, "kinetic_energy_and_motion": "Si 90%; stretches Zr–Si"}], "bulk_modulus_GPa": 140, "percent_change_of_axes_for_1_percent_of_volume": {"a": 0.32, "c": 0.37}}, "structure": {"cell": {"a": 7.14, "c": 13.063}, "sites": [["Zr", "4a", 0.1758, 0.1758, 0], ["Zr", "8b", 0.0009, 0.6485, 0.714], ["Zr", "8b", 0.0012, 0.855, 0.1233], ["Si", "8b", 0.052, 0.3, 0.8116], ["Si", "8b", 0.1479, 0.7951, 0.9279]], "relaxed_in": "r²SCAN", "starting_structure": "a calculated one from the Materials Project"}, "ground_state": {"method": "r²SCAN", "program": "dft", "energy_above_hull_meV_per_atom": 0, "magnetic_order": "none"}, "notes_on_the_results": {"notes": ["If it's really a metal, free electrons largely hide the infrared lines.", "A separate calculation of its harmonic spectrum, by frozen waves, found no imaginary mode at its own wavevectors."]}, "run_times": {"this_property": ["r²SCAN relaxation in a fixed cell, 5 runs (36 atoms, 128 k-points): from 36 s (3 steps) to 72 s (4 steps) on 16 vCPUs (AMD EPYC), summing to 4.5 min.", "r²SCAN DFPT Γ-point phonons with their ground state, 3 runs (36 atoms, 128 k-points): 2.5 to 2.9 h each on 16 vCPUs (AMD EPYC), summing to 8.1 h.", "Together these used 130 vCPU-hours."]}}